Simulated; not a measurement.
{"formula": "BaPd2H4", "space_group": "I4_1/a", "property": "band gap", "method": {"name": "HSE06, without phonons or spin–orbit coupling", "program": "dft", "known_error": "In our tests HSE06 closed several narrow gaps, of up to 0.3 eV, and an optical one of 0.75 eV. A zero can also be false where the real crystal has a lower symmetry."}, "values": {"band_gap_eV": 0.0}, "structure": {"origin_choice": 2, "cell": {"a": 6.25, "c": 9.005}, "sites": [["Ba", "4a", 0, 0.25, 0.125], ["Pd", "8d", 0, 0, 0.5], ["H", "16f", 0.1746, 0.0241, 0.6484]], "relaxed_in": "r²SCAN", "starting_structure": "a calculated one, made by putting other elements into a structure from the Materials Project or the Crystallography Open Database and relaxing it with the learned potential PET-OMat"}, "ground_state": {"method": "r²SCAN", "program": "dft", "energy_above_hull_meV_per_atom": 38, "band_gap_eV": 0.0, "magnetic_order": "none"}, "notes_on_the_results": {"notes": ["The valence and conduction bands overlap, by at least 0.66 eV."]}, "run_times": {"this_property": ["HSE06 single point with band energies (14 atoms, 5×5×5 k-mesh, bands at 11 k-points): 39 s on 16 vCPUs (Intel Xeon).", "HSE06 single point (14 atoms, 5×5×5 k-mesh): 26 s on 16 vCPUs (Intel Xeon).", "Together these used 17 vCPU-minutes."]}}